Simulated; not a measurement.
{"formula": "Sr3BN3", "space_group": "P4/mmm", "property": "point defect", "of": {"defect": "N on B's site"}, "method": {"name": "DD-RSH-CAM supercell at one k-point, with the atoms held where r²SCAN left them after a search in PBEsol, and corrected for its size", "program": "VASP 6.6.1, with our DFT code for the band gap and the permittivities, and pydefect 0.10.1 for the correction"}, "notes": ["Charges from +2 to −2 were calculated, in a supercell of 56 atoms whose images lie 10.8 Å apart. There, at one mean-value k-point, away from Γ, VASP relaxed 13 defect structures with PBEsol, and then, with r²SCAN, the best at each charge that the defect held. A relaxation stops, often at its first step in the second functional, once it is predicted to gain under 4 meV more in the first or 8 meV in the second, and that gain is counted. One that runs out of steps may have up to 50 meV left. The size correction (after Kumagai and Oba) uses a static permittivity of 17 to 21 by axis.", "Only the nearest neighbours are listed, so longer bonds may be left out."], "caution": "Some of these results are doubtful; see the notes after them.", "structure": {"cell": {"a": 3.825, "c": 8.395}, "sites": [["Sr", "1a", 0, 0, 0], ["Sr", "2h", 0.5, 0.5, 0.2858], ["B", "1b", 0, 0, 0.5], ["N", "1c", 0.5, 0.5, 0], ["N", "2g", 0, 0, 0.3392]], "relaxed_in": "r²SCAN", "starting_structure": "a calculated one from the Open Quantum Materials Database"}, "values": {"host_band_gap_eV": 1.8, "stable_charges": [0], "further_charges_may_be_stable": true, "transition_levels": []}, "ground_state": {"method": "r²SCAN", "program": "our DFT code", "energy_above_hull_meV_per_atom": 0, "magnetic_order": "none"}, "notes_on_the_results": {"notes": ["VASP then ran DD-RSH-CAM on three of the defect's structures and on the perfect cell, with the atoms held. Those are the states that were stable in r²SCAN or might become so, and the hybrid hasn't tested any other charge. The valence-band top is the perfect cell's highest level, moved by r²SCAN's step from its k-point to the true top, and the gap of 1.8 eV is DD-RSH-CAM's by our DFT code. DD-RSH-CAM's share of exact exchange falls from 100% at short range to 20% at long range, which is the inverse of the crystal's electronic permittivity, and is half way between at 0.4 Å.", "The defect is neutral at every Fermi level, with no level found in the gap. No positive state was found to be stable in the gap. No negative state was found to be stable in the gap (though the crossing (0/−1) lies only 0.06 eV inside the conduction band).", "Counting from the valence-band top, the study from r²SCAN's energies, in HSE06's gap of 1.3 eV, has (0/−1) at 1.30 eV. That puts (0/−1) 0.03 eV below HSE06's conduction-band bottom.", "At a charge of 0, it has 2 N at 1.32 Å, where B had 2 N at 1.35 Å, and lies 0.6 Å off the site.", "At a charge of 0, DD-RSH-CAM leaves a force of 1.0 eV/Å, net of any in the perfect cell, on an atom, so that state might gain up to some tenths of an eV by relaxing.", "The study in r²SCAN has this doubt. By a count of its electrons it could be a donor, but no run at a positive charge gave a state that is counted. r²SCAN's valence band lies above HSE06's, and may cover a donor level. So any level near that band may be wrong, and a positive charge may be stable.", "The remaining notes are on the crystal's structure and ground state.", "At its size, the gap in r²SCAN is typically 20 to 40% too narrow, by our tests, and can be under half the real one."], "on_the_method": {"known_error": "This sort of defect wasn't checked systematically, but donors' levels deeper than 0.1 eV were 0.4 eV from measured ones on average, and anion vacancies' 0.2 eV."}}, "run_times": {"this_property": ["Our DFT code, r²SCAN DFPT permittivity and Born charges with their ground state (7 atoms, 192 k-points, 605-point k-mesh for the density and further k-points of its own for the field's response): 17 s on 16 vCPUs (AMD EPYC).", "Our DFT code, RPA@r²SCAN dielectric matrix at one q-point with its ground state (7 atoms, 4 k-points, 1,102 empty bands, 150 eV screening cutoff): 11 s on 16 vCPUs (Intel Xeon).", "Our DFT code, DD-RSH-CAM single point (7 atoms, 128 k-points): 33 s on 16 vCPUs (Intel Xeon).", "Our DFT code, r²SCAN single point (7 atoms, 72 k-points): 6 s on 4 vCPUs (Intel Xeon).", "Our DFT code, HSE06 single point (7 atoms, 128 k-points): 18 s on 16 vCPUs (Intel Xeon).", "Our DFT code, r²SCAN single point with band energies (7 atoms, 144 k-points, bands at 4 k-points): 8 s on 4 vCPUs (Intel Xeon).", "Our DFT code, r²SCAN DFPT Γ-point phonons, permittivity and Born charges with their ground state (7 atoms, 192 k-points, 605-point k-mesh for the density and further k-points of its own for the field's response): 23 s on 16 vCPUs (AMD EPYC).", "pydefect, finite-size charge corrections, 14 runs: 1 to 3 s each on 4 vCPUs, summing to 29 s.", "Its runs, timed or not, include those on the perfect crystal, and the semilocal search for the defect's structures."]}}